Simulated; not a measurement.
{"material": "amorphous SiO₂/largely crystalline HfO₂ with an oxide layer of 50% Ga and 50% Gd", "family": "dipole layers between amorphous silica and largely crystalline hafnia", "design": {"dopant": "Ga", "codopant": "Gd", "share": 50}, "added_cations_1e14_per_cm2": {"Ga": 3.63, "Gd": 3.63}, "method": "Learned potentials made this structure. NEP89 quenched the two films, and PET-MAD relaxed them, and then, with every mass set to 25 u, melted the middle of the stack at 5000 K, held it at 3200 K for 4.5 ps, cooled it to 1400 K in 9 ps and then to 100 K, and relaxed it. r²SCAN in VASP at 420 eV (PAW, Γ point, dipole correction) then relaxed it for up to 12 steps, towards 0.12 eV/Å. Atoms tagged 0 stayed where the potentials put them, and those tagged 2 moved as one body. A threshold shift is the vacuum step of a blank, which is the same stack with a layer of HfO₂, less this stack's. The learned potential is poor for open 4f shells, so it melted Y in place of Gd, and only the DFT relaxation tells the two apart. There Gd is trivalent, with its 4f electrons held in the core, so their levels are left out of the gap. Our DFT code has no PAW file of Eu, Gd or Yb with 4f in the core, so VASP calculated these cells. The undoped ones are our DFT code's.", "check_against_measurements": "This method missed its check: for six elements, differences between mean shifts were 0.32 V off, where 0.25 was allowed and predicting no change gives 0.44. That supports a large change's direction, and not its size. The other quantities are unchecked. No measured shift was compared for Ga. Measured with Gd alone, in other stacks: about −0.35 V from a cap of unknown dose, though +0.11 V without the gate's silicon overlayer (Caraveo-Frescas et al., Applied Physics Letters, 2012).", "limits": "There is no silicon channel, gate metal or fixed charge, and the layer was put at the interface by hand. The potentials have no explicit long-range electrostatics. PET-MAD's energies favour large dipoles more than r²SCAN's do, so it probably exaggerates differences between layers. The slab's free faces can set its gap. The melt's height is fixed by an assumed volume for each oxide, which the added thickness mostly repeats.", "note": "This is one small glass. Its step scatters from glass to glass by 0.6 to 1.2 V, depending on the layer, so only the mean of many is a prediction. A state's shares are of its weight inside VASP's PAW spheres, and another division would give other shares.", "zero_of_the_shifts": "The blank only adds HfO₂ to HfO₂, which should shift nothing, yet its vacuum step lies 0.26 ± 0.05 V from that of the stack with no layer, for an unknown cause. So the zero of these shifts is unsure by about that much, and those from the blank were mostly more negative than the measured ones. This layer's mean shift is negative from the blank and positive from the stack with no layer, so the calculation doesn't show which way it moves a threshold.", "threshold_shift_of_all_cells_V": {"mean": -0.247, "standard_error": 0.072, "cells": 127, "mean_from_the_stack_with_no_layer": 0.017}, "r2SCAN": {"vacuum_step_hafnia_less_silica_eV": -1.796, "slab_gap_eV": 3.983, "highest_filled_state_shares": {"O": 0.95, "Si": 0.01, "Hf": 0.0, "Ga": 0.0, "Gd": 0.04}, "lowest_empty_state_shares": {"O": 0.3, "Si": 0.02, "Hf": 0.34, "Ga": 0.18, "Gd": 0.16}, "threshold_shift_V": 1.0, "largest_force_left_eV_per_angstrom": 0.303, "dopants": {"Ga": {"effective_coordination_number": 4.11, "oxygen_bond_angstrom": 1.865, "share_of_its_oxygens_on_Si": 0.41, "share_of_its_oxygens_on_Hf": 0.71}, "Gd": {"effective_coordination_number": 5.07, "oxygen_bond_angstrom": 2.235, "share_of_its_oxygens_on_Si": 0.6, "share_of_its_oxygens_on_Hf": 0.55}}, "Si_O_Si_bridges": 38, "oxygens_on_one_Si": 21, "O_O_bonds": 0}, "structure_from_the_learned_potentials": {"cell_angstrom": [10.5, 10.5, 29.0], "elements": "O Si O O Si O O O Si O O O Si Si O O Si O O Si Si Si O O O O O O O Si Si O O Si O Si Si O Si O O O O O O O Si O O Si O Si O Si O Si O O O Si O O O Si O O Si Si O O O O O O Hf O O Hf O Hf O Hf O O Hf O O O O O O Hf O O Hf Hf O O Hf O Hf O O O O O O Hf Hf Hf O Hf O Hf Hf O Hf O O O O Hf O O O Hf Hf O O Hf O O O Hf O O Hf O O O Hf O O O Ga O Gd O O O O Ga O Gd O Ga O Gd O Ga Gd O O O", "tags": "11101001111001111000000001101101110011010000100011111010011010010000101122212222121121212211212111112211211111222112112211221221122212111222122111111111111111111111", "positions_angstrom": [[0.02, 5.368, 12.676], [0.252, 8.585, 11.347], [5.903, 6.072, 9.197], [5.727, 4.44, 7.367], [6.285, 7.023, 13.972], [9.86, 3.636, 5.967], [4.069, 10.345, 7.705], [7.421, 7.905, 10.382], [8.362, 1.495, 15.475], [9.281, 3.619, 11.236], [5.97, 7.532, 12.462], [3.89, 1.062, 5.363], [5.192, 7.603, 6.151], [5.95, 1.027, 11.054], [0.8, 4.937, 10.125], [3.092, 6.042, 9.384], [1.471, 6.238, 9.432], [2.062, 2.992, 5.716], [9.553, 6.292, 6.125], [6.739, 4.906, 8.524], [4.602, 10.347, 6.16], [10.162, 10.208, 6.593], [0.714, 2.523, 7.903], [4.682, 3.587, 5.279], [3.867, 2.398, 7.622], [0.713, 10.387, 16.215], [5.101, 0.578, 14.587], [0.279, 1.008, 5.795], [8.827, 2.226, 9.026], [8.485, 8.636, 9.419], [3.622, 2.554, 6.002], [1.057, 7.505, 10.42], [4.791, 1.594, 12.117], [6.001, 8.329, 11.064], [6.201, 0.14, 6.328], [4.479, 6.776, 8.995], [1.925, 9.308, 16.607], [0.367, 1.511, 10.387], [4.22, 1.172, 8.647], [3.095, 1.038, 9.736], [7.399, 4.626, 5.391], [4.439, 8.884, 5.453], [8.222, 4.952, 7.838], [5.248, 6.187, 5.356], [5.602, 1.322, 9.487], [1.017, 6.368, 7.832], [5.783, 4.693, 5.774], [9.318, 7.638, 8.46], [10.02, 8.073, 12.78], [0.225, 4.299, 11.515], [7.777, 6.258, 14.07], [4.396, 1.676, 13.726], [9.434, 2.209, 16.594], [8.778, 4.847, 6.291], [6.028, 9.937, 11.331], [7.301, 9.563, 6.83], [8.658, 9.953, 6.052], [1.455, 3.35, 12.158], [6.254, 8.314, 14.961], [10.303, 7.266, 7.216], [7.005, 3.922, 9.795], [10.142, 0.188, 8.147], [4.367, 7.405, 7.521], [8.139, 2.886, 10.33], [7.586, 9.566, 8.433], [0.325, 8.695, 6.562], [10.347, 1.604, 8.914], [0.586, 2.57, 6.288], [7.771, 2.814, 14.771], [6.732, 8.081, 6.428], [9.581, 9.259, 10.45], [4.716, 7.976, 10.122], [8.788, 9.429, 21.707], [5.289, 6.707, 21.906], [1.789, 8.181, 23.292], [7.065, 8.131, 19.893], [3.53, 1.785, 23.716], [0.035, 0.344, 22.186], [5.282, 4.177, 21.709], [0.035, 5.593, 22.193], [8.913, 5.219, 18.014], [5.291, 8.18, 23.296], [1.276, 5.339, 17.768], [10.182, 6.058, 15.354], [7.036, 0.343, 22.193], [1.494, 8.031, 17.724], [7.034, 1.782, 23.721], [3.538, 2.852, 19.905], [0.039, 9.476, 23.659], [1.786, 6.706, 21.904], [1.578, 8.225, 15.269], [8.72, 3.986, 19.618], [1.785, 1.457, 21.9], [3.617, 8.138, 19.477], [8.783, 2.929, 23.297], [1.828, 9.202, 19.682], [3.576, 0.118, 20.073], [2.372, 4.754, 14.919], [10.411, 6.675, 18.544], [6.581, 5.094, 16.496], [1.783, 2.928, 23.293], [7.042, 9.476, 23.669], [2.707, 1.569, 13.675], [7.091, 2.829, 19.003], [3.538, 7.036, 23.716], [5.3, 0.461, 18.081], [1.828, 2.52, 17.941], [3.541, 1.519, 18.435], [5.501, 9.768, 16.082], [4.753, 4.702, 15.881], [0.035, 1.782, 23.717], [3.536, 5.593, 22.191], [8.788, 6.707, 21.905], [0.155, 1.194, 17.988], [1.669, 3.954, 19.46], [8.785, 1.46, 21.904], [1.645, 6.27, 15.933], [0.116, 8.029, 19.995], [3.541, 9.479, 23.667], [0.04, 7.034, 23.72], [10.311, 2.762, 19.375], [8.795, 9.242, 19.626], [5.294, 9.427, 21.711], [5.286, 1.456, 21.907], [7.105, 5.179, 20.095], [8.79, 8.18, 23.294], [7.036, 5.592, 22.194], [8.95, 7.925, 18.025], [7.165, 0.728, 16.373], [3.536, 0.343, 22.19], [7.026, 4.225, 23.67], [1.792, 9.428, 21.706], [8.84, 0.272, 18.296], [5.283, 2.931, 23.295], [7.018, 0.152, 20.026], [0.201, 0.082, 19.959], [5.407, 9.32, 19.532], [8.777, 4.179, 21.712], [7.04, 7.033, 23.721], [1.783, 4.178, 21.71], [5.319, 3.973, 19.471], [0.028, 4.225, 23.666], [3.532, 4.228, 23.667], [4.604, 3.213, 17.591], [7.138, 1.104, 18.271], [4.398, 3.231, 14.285], [0.26, 9.776, 14.144], [1.189, 9.72, 12.047], [5.774, 8.482, 17.694], [3.502, 9.577, 16.302], [3.571, 6.211, 16.732], [3.606, 6.561, 18.559], [5.17, 5.932, 14.382], [8.501, 4.498, 15.797], [0.008, 5.276, 20.074], [2.442, 3.458, 13.719], [2.036, 10.47, 18.103], [7.054, 6.715, 18.145], [9.083, 0.452, 14.494], [9.53, 6.509, 13.616], [2.082, 1.174, 11.456], [5.212, 5.719, 18.648], [3.082, 5.394, 19.921], [7.357, 1.799, 11.276]]}, "structure_after_r2SCAN": {"cell_angstrom": [10.5, 10.5, 29.0], "elements": "O Si O O Si O O O Si O O O Si Si O O Si O O Si Si Si O O O O O O O Si Si O O Si O Si Si O Si O O O O O O O Si O O Si O Si O Si O Si O O O Si O O O Si O O Si Si O O O O O O Hf O O Hf O Hf O Hf O O Hf O O O O O O Hf O O Hf Hf O O Hf O Hf O O O O O O Hf Hf Hf O Hf O Hf Hf O Hf O O O O Hf O O O Hf Hf O O Hf O O O Hf O O Hf O O O Hf O O O Ga O Gd O O O O Ga O Gd O Ga O Gd O Ga Gd O O O", "tags": "11101001111001111000000001101101110011010000100011111010011010010000101122212222121121212211212111112211211111222112112211221221122212111222122111111111111111111111", "positions_angstrom": [[0.014, 5.301, 12.695], [0.237, 8.545, 11.29], [5.91, 6.082, 9.192], [5.727, 4.44, 7.367], [6.245, 7.025, 13.93], [9.86, 3.636, 5.967], [4.069, 10.345, 7.705], [7.413, 7.912, 10.378], [8.221, 1.48, 15.35], [9.279, 3.61, 11.217], [5.935, 7.582, 12.446], [3.89, 1.062, 5.363], [5.192, 7.603, 6.151], [5.96, 1.045, 11.018], [0.803, 4.917, 10.114], [3.102, 6.022, 9.384], [1.482, 6.208, 9.412], [2.062, 2.992, 5.716], [9.553, 6.292, 6.125], [6.739, 4.906, 8.524], [4.602, 10.347, 6.16], [10.162, 10.208, 6.593], [0.714, 2.523, 7.903], [4.682, 3.587, 5.279], [3.867, 2.398, 7.622], [0.604, 10.409, 16.1], [5.133, 0.572, 14.472], [0.279, 1.008, 5.795], [8.825, 2.232, 8.997], [8.478, 8.634, 9.408], [3.622, 2.554, 6.002], [1.052, 7.474, 10.383], [4.798, 1.645, 12.055], [5.99, 8.353, 11.039], [6.201, 0.14, 6.328], [4.479, 6.776, 8.995], [1.851, 9.352, 16.475], [0.336, 1.518, 10.402], [4.22, 1.172, 8.647], [3.094, 0.998, 9.724], [7.399, 4.626, 5.391], [4.439, 8.884, 5.453], [8.222, 4.952, 7.838], [5.248, 6.187, 5.356], [5.611, 1.346, 9.456], [1.017, 6.368, 7.832], [5.783, 4.693, 5.774], [9.318, 7.638, 8.46], [9.959, 8.018, 12.681], [0.228, 4.269, 11.493], [7.726, 6.241, 14.004], [4.428, 1.71, 13.663], [9.325, 2.192, 16.444], [8.778, 4.847, 6.291], [6.011, 9.958, 11.298], [7.301, 9.563, 6.83], [8.658, 9.953, 6.052], [1.462, 3.329, 12.127], [6.249, 8.28, 14.971], [10.303, 7.266, 7.216], [7.003, 3.926, 9.797], [10.142, 0.188, 8.147], [4.367, 7.405, 7.521], [8.14, 2.883, 10.306], [7.586, 9.566, 8.433], [0.325, 8.695, 6.562], [10.347, 1.604, 8.914], [0.586, 2.57, 6.288], [7.587, 2.791, 14.674], [6.732, 8.081, 6.428], [9.581, 9.267, 10.419], [4.703, 7.985, 10.111], [8.69, 9.443, 21.538], [5.19, 6.72, 21.738], [1.691, 8.194, 23.124], [6.968, 8.187, 19.711], [3.432, 1.798, 23.547], [-0.063, 0.358, 22.017], [5.184, 4.191, 21.541], [-0.063, 5.607, 22.024], [8.845, 5.252, 17.87], [5.192, 8.193, 23.128], [1.234, 5.378, 17.663], [10.154, 6.094, 15.309], [6.938, 0.356, 22.025], [1.423, 8.054, 17.582], [6.936, 1.796, 23.552], [3.456, 2.881, 19.754], [-0.06, 9.489, 23.491], [1.688, 6.72, 21.736], [1.521, 8.254, 15.149], [8.63, 4.029, 19.469], [1.687, 1.47, 21.732], [3.508, 8.168, 19.381], [8.684, 2.943, 23.128], [1.718, 9.225, 19.528], [3.473, 0.151, 19.924], [2.361, 4.749, 14.889], [10.32, 6.695, 18.378], [6.497, 5.062, 16.381], [1.685, 2.942, 23.125], [6.944, 9.49, 23.501], [2.741, 1.587, 13.68], [7.01, 2.87, 18.847], [3.44, 7.05, 23.547], [5.194, 0.485, 17.946], [1.736, 2.535, 17.816], [3.444, 1.552, 18.299], [5.406, 9.776, 15.978], [4.666, 4.718, 15.778], [-0.063, 1.795, 23.548], [3.438, 5.607, 22.022], [8.689, 6.72, 21.737], [0.061, 1.223, 17.85], [1.578, 3.986, 19.312], [8.687, 1.473, 21.735], [1.613, 6.319, 15.822], [0.016, 8.051, 19.831], [3.442, 9.492, 23.499], [-0.058, 7.047, 23.552], [10.214, 2.81, 19.198], [8.704, 9.25, 19.467], [5.196, 9.44, 21.542], [5.188, 1.469, 21.738], [7.017, 5.201, 19.94], [8.691, 8.194, 23.125], [6.937, 5.605, 22.026], [8.882, 7.974, 17.862], [7.082, 0.68, 16.281], [3.437, 0.356, 22.022], [6.928, 4.238, 23.502], [1.694, 9.441, 21.538], [8.762, 0.305, 18.194], [5.184, 2.944, 23.127], [6.905, 0.183, 19.887], [0.132, 0.115, 19.806], [5.285, 9.359, 19.397], [8.679, 4.192, 21.544], [6.942, 7.046, 23.553], [1.685, 4.191, 21.542], [5.234, 4.001, 19.323], [-0.07, 4.238, 23.498], [3.433, 4.241, 23.499], [4.512, 3.238, 17.457], [7.045, 1.126, 18.157], [4.427, 3.267, 14.213], [0.111, 9.767, 14.038], [1.178, 9.66, 12.004], [5.577, 8.497, 17.588], [3.42, 9.646, 16.137], [3.519, 6.274, 16.606], [3.524, 6.605, 18.436], [5.097, 5.96, 14.306], [8.432, 4.473, 15.671], [-0.089, 5.309, 19.921], [2.46, 3.469, 13.668], [1.956, 10.482, 17.955], [6.952, 6.768, 17.926], [8.926, 0.464, 14.338], [9.494, 6.482, 13.557], [2.08, 1.127, 11.458], [5.122, 5.738, 18.518], [3.008, 5.408, 19.792], [7.377, 1.786, 11.252]]}, "run_times": ["melt and quench of 2 cells with the learned potential PET-MAD, 64 runs (164 atoms): 2,057 to 6,006 s each on 4 vCPUs (AMD EPYC, Intel Xeon).", "r²SCAN relaxation in VASP, 128 runs (164 atoms): 803 to 10,857 s each on 16 vCPUs (AMD EPYC, Intel Xeon).", "HSE06 single point in VASP, 4 runs (164 atoms): 1,574 to 2,315 s each on 16 vCPUs (AMD EPYC, Intel Xeon)."]}